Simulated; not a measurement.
{"formula": "BaIn2Al2", "space_group": "I4/mmm", "property": "Bader charges", "method": {"name": "r²SCAN, with Bader's analysis of the density", "program": "our DFT code", "known_error": "In our tests on over 100 crystals, our DFT code's and VASP's mean charges of an element differed by 0.01 e in the median, and by about 0.3 e at most, in perchlorates, where our DFT code's match a calculation with all the electrons."}, "notes": ["A Bader charge is not an oxidation state: in a salt it's usually smaller, and in an alloy it also counts how the atoms share the space.", "Our own script averages the atoms' charges, and gives any maximum of the density on a bond between two like atoms of a non-metal or metalloid to those atoms.", "Electrons between the atoms, as in an electride, count as an atom's unless the density has a maximum there."], "caution": "The crystal's structure or ground state is in some doubt; see the notes after the results.", "values": {"mean_charges_e": {"Ba": 1.21, "In": -0.67, "Al": 0.06}, "mean_basin_volumes_Å3": {"Ba": 28.2, "In": 30.5, "Al": 22.1}}, "structure": {"cell": {"a": 4.815, "c": 11.496}, "sites": [["Ba", "2a", 0, 0, 0], ["In", "4d", 0, 0.5, 0.25], ["Al", "4e", 0, 0, 0.3854]], "relaxed_in": "r²SCAN", "starting_structure": "a calculated one from the Open Quantum Materials Database"}, "ground_state": {"method": "r²SCAN", "program": "our DFT code", "energy_above_hull_meV_per_atom": 7, "magnetic_order": "none"}, "notes_on_the_results": {"notes": ["The remaining notes are on the crystal's structure and ground state.", "Learned potentials relaxed some other structures of this formula and put them higher, and DFT didn't calculate them, so one may still be lower."]}, "run_times": {"this_property": ["Our DFT code, r²SCAN single point with Bader charges (5 atoms, 600 k-points): 10 s on 4 vCPUs (AMD EPYC)."]}}